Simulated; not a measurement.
{"formula": "MgTe2", "space_group": "Pa-3", "property": "band gap", "method": {"name": "HSE06, without phonons or spin–orbit coupling, but for the values that name the coupling", "program": "dft", "known_error": "In our tests on 150 semiconductors to which it gave 1 to 4 eV, HSE06 missed the measured gap by 0.3 eV on average, and was up to about 1 eV too narrow in ionic ones."}, "notes": ["HSE06's band edges were sought on its k-mesh, at points where the ground state's bands lie at or near their edges, and where its own levels pointed to a narrower gap. So a place that symmetry doesn't fix is usually taken from those bands, and is only rough.", "The change that spin–orbit coupling makes to the gap is from HSE06 made self-consistent with it.", "In our tests on 16 gaps under 4 eV, HSE06 with the coupling was 0.2 eV narrower than measured on average, and it can be 1 eV narrower in an ionic crystal.", "Coordinates of k are in the reciprocal axes of the conventional cell."], "structure": {"cell": {"a": 7.044}, "sites": [["Mg", "4a", 0, 0, 0], ["Te", "8c", 0.3868, 0.3868, 0.3868]], "relaxed_in": "r²SCAN+rVV10", "starting_structure": "a measured one from the Crystallography Open Database"}, "values": {"band_gap_eV": 1.82, "gap_type": "indirect, but nearly direct", "valence_top_at": "near k = (0.33, 0, 0)", "conduction_bottom_at": "Γ", "least_direct_gap_eV": 1.84, "least_direct_gap_at": "Γ", "band_gap_with_spin_orbit_eV": 1.73, "gap_type_with_spin_orbit": "direct, or nearly so", "least_direct_gap_with_spin_orbit_eV": 1.73}, "ground_state": {"method": "r²SCAN+rVV10", "program": "dft", "energy_above_hull_meV_per_atom": 0, "band_gap_eV": 1.34, "band_gap_with_spin_orbit_eV": 1.27, "magnetic_order": "none"}, "notes_on_the_results": {"notes": ["At their nearest, the two edges' k-points lie 0.30 Å⁻¹ apart."]}, "run_times": {"this_property": ["HSE06 single point with band energies (12 atoms, 54 k-points, bands at 1 k-point): 58 s on 16 vCPUs (Intel Xeon).", "HSE06 single point (12 atoms, 3×3×3 k-mesh): 12 s on 16 vCPUs (AMD EPYC).", "HSE06+SOC single point (12 atoms, 3×3×3 k-mesh): 94 s on 16 vCPUs (AMD EPYC).", "Together these used 44 vCPU-minutes."]}}